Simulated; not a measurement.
{"formula": "Li3SmSb2", "space_group": "P-3m1", "property": "point defect", "of": {"defect": "Li on Sm's site"}, "method": {"name": "HSE06 supercell at one k-point, with the atoms held where r²SCAN left them after a search in PBEsol, and corrected for its size", "program": "VASP 6.6.1, with our DFT code for the band gap and the permittivities, and pydefect 0.10.1 for the correction", "known_error": "This sort of defect wasn't checked systematically, but donors' levels deeper than 0.1 eV were 0.3 eV from measured ones on average, and anion vacancies' 0.5 eV; those tests had no host whose gap r²SCAN closes."}, "notes": ["Charges from 0 to −2 were calculated, in a supercell of 54 atoms whose images lie 10.7 Å apart. There, at one mean-value k-point, away from Γ, VASP relaxed eight defect structures with PBEsol, and then, with r²SCAN, the best at each charge that the defect held. A relaxation stops, often at its first step in the second functional, once it is predicted to gain under 4 meV more in the first or 8 meV in the second, and that gain is counted. One that runs out of steps may have up to 50 meV left. The size correction (after Kumagai and Oba) uses a static permittivity of 26 to 29 by axis, from our DFT code's perturbation theory with r²SCAN. That functional gives this crystal next to no gap, so the permittivity is a rough one, from a coarse k-mesh that avoids the points of high symmetry, and with the response to a field in HSE06.", "The remaining notes are on the crystal's structure and ground state.", "Sm is calculated as trivalent, with its 4f electrons held in the core, so their moment and levels are left out. Its PAW file is pslibrary's, regenerated with an added f projector that was set by agreement with VASP.", "The ground state's values with spin–orbit coupling are our DFT code's without it, plus the changes that VASP finds in r²SCAN, since our DFT code can't add it with our PAW files that hold 4f electrons in the core."], "caution": "Some of these results are doubtful; see the notes after them.", "values": {"stable_charges": [0, -1, -2], "further_charges_may_be_stable": true, "transition_levels": [{"charges": "0/-1", "above_valence_band_eV": 0.0, "below_conduction_band_eV": 0.07, "kind": "shallow acceptor"}, {"charges": "-1/-2", "above_valence_band_eV": 0.02, "below_conduction_band_eV": 0.06, "kind": "shallow acceptor"}]}, "structure": {"cell": {"a": 4.567, "c": 7.279}, "sites": [["Li", "1a", 0, 0, 0], ["Li", "2d", "1/3", "2/3", 0.1463], ["Sm", "1b", 0, 0, 0.5], ["Sb", "2d", "1/3", "2/3", 0.7526]], "relaxed_in": "r²SCAN", "starting_structure": "a calculated one from the Materials Project"}, "ground_state": {"method": "r²SCAN", "program": "our DFT code", "energy_above_hull_meV_per_atom": 0, "magnetic_order_without_4f_moments": "none"}, "notes_on_the_results": {"notes": ["VASP then ran HSE06 on two of the defect's structures and on the perfect cell, with the atoms held. Those are the states that were stable in r²SCAN or might become so, and the hybrid hasn't tested any other charge. The valence-band top is the perfect cell's highest level, moved by r²SCAN's step from its k-point to the true top, and the gap of 0.1 eV is HSE06's by our DFT code. Spin–orbit coupling is left out, and may narrow that gap by up to a few tenths of an eV. The 4f electrons of Sm are held in the core, so any band edge, level or trapping that they would bring is left out.", "As the Fermi level rises through the gap, the defect's charge goes from 0 to −1, then −2. (0/−1) is shallow: no deeper state of its hole was found, and a hydrogen-like model with a calculated band mass of 0.23 free-electron masses binds it by under 0.01 eV. (−1/−2) is shallow: no deeper state of its hole was found, and a hydrogen-like model with a calculated band mass of 0.23 free-electron masses binds it by roughly 0.018 eV. No positive state was found to be stable in the gap.", "Counting from the valence-band top, the study from r²SCAN's energies, in the same gap, has (0/−1) shallow, under 0.01 eV from the valence-band top by a hydrogen-like model; (−1/−2) shallow, about 0.018 eV from the valence-band top by a hydrogen-like model.", "At a charge of −2, it has 6 Sb at 3.21 to 3.25 Å and 8 Li at 3.45 to 3.65 Å, where Sm had 6 Sb at 3.21 Å and 8 Li at 3.64 to 3.68 Å.", "In HSE06 some of the charge is in a band at a charge of −1, so that state is left out.", "No run was made at a positive charge, since the search stops where PBEsol shows no level of the defect's own for more holes, so such a state isn't ruled out.", "These further numbers aren't settled. A state at a charge of −1 isn't counted, since some of the charge is in a band. If it is counted, then by HSE06's own states, at −1 and −2, (−1/−2) lies 0.01 eV inside the valence band. The energy of so spread a hole depends on the cell. At its one k-point, the perfect crystal's highest filled level lies 0.35 eV below the valence-band top, and the hole gains up to 0.11 eV by exchange with itself.", "With so narrow a gap in r²SCAN the bands are far from parabolic, so the band mass is rough, and so is a shallow level's depth. Only the nearest neighbours are listed, so longer bonds may be left out.", "A shallow level's depth isn't the hybrid's own, since the model takes its mass and permittivity from the study in r²SCAN. The level (0/−1) lies so near the conduction-band bottom that the charge −1 may not be stable. The level (−1/−2) lies so near the conduction-band bottom that the charge −2 may not be stable.", "In r²SCAN the crystal's bands meet or nearly do, so its step to the valence-band top is rough.", "The remaining notes are on the crystal's structure and ground state.", "The ground state's bands, in r²SCAN, touch or overlap only slightly, and that functional can close a real gap."]}, "run_times": {"this_property": ["Our DFT code, r²SCAN single point, 2 runs (6 atoms): 6 s (100 k-points) and 9 s (320 k-points) on 4 vCPUs (Intel Xeon).", "Our DFT code, HSE06 single point (6 atoms, 144 k-points): 17 s on 16 vCPUs (AMD EPYC).", "Our DFT code, r²SCAN single point with band energies (6 atoms, 196 k-points, bands at 4 k-points): 7 s on 4 vCPUs (Intel Xeon).", "Our DFT code, r²SCAN DFPT permittivity and Born charges with their ground state, stopped by an error (6 atoms, 75 k-points): 41 s on 16 vCPUs (Intel Xeon).", "Our DFT code, HSE06 DFPT permittivity and Born charges with their ground state (6 atoms, 75 k-points): 8.2 min on 16 vCPUs (AMD EPYC).", "Our DFT code, r²SCAN DFPT Γ-point phonons with their ground state (6 atoms, 75 k-points): 5.8 min on 4 vCPUs (Intel Xeon).", "pydefect, finite-size charge corrections, 8 runs: 2 to 3 s each on 4 vCPUs (AMD EPYC), summing to 19 s.", "Its runs, timed or not, include those on the perfect crystal, and the semilocal search for the defect's structures."]}}